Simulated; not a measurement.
{"material": "amorphous B₅₀Si₅₀ oxynitride with 15% N", "nominal_atomic_percent": {"B": 19.03, "N": 9.29, "O": 52.65, "Si": 19.03}, "how_its_cells_were_made": "The learned potential PET-MAD-S 1.6 cooled 6 melts of about 100 atoms (starting temperature 3800 to 4500 K) at 100 to 120 K/ps, with its pressure corrected to DFT's, to 45% of their starting temperature, and then to 300 K in a few ps. VASP, in r²SCAN+rVV10 without spin, then relaxed each glass's atoms and volume at 0 K. Springs kept the hot anions from pairing. So fast a quench leaves more disorder than a real glass has, and the composition may really crystallise or unmix.", "caution": "Some of these results are doubtful; see the notes after them.", "cell": "Number 5 of 6. One cell's values scatter about the glass's.", "atoms_in_the_cell": {"B": 19, "N": 9, "O": 53, "Si": 19}, "structure": {"method": "A learned potential's quench, last relaxed in r²SCAN+rVV10 by our DFT code.", "cubic_cell_side_angstrom": 11.164, "positions_angstrom": {"B": [[0.01, 3.51, 0.65], [8.76, 7.19, 9.62], [10.85, 6.09, 0.59], [7.58, 8.76, 2.5], [5.02, 5.37, 8.29], [2.01, 4.78, 4.1], [0.51, 6.45, 9.23], [5.35, 1.24, 1.76], [4.68, 0.31, 8.97], [5.23, 3.0, 5.76], [3.66, 4.74, 10.99], [4.01, 2.35, 10.23], [8.07, 4.47, 3.09], [3.4, 5.65, 2.07], [5.08, 0.51, 3.91], [3.16, 0.67, 0.68], [0.42, 9.88, 4.28], [0.97, 8.94, 9.07], [9.21, 7.95, 0.6]], "N": [[7.56, 3.5, 10.39], [5.26, 4.39, 5.34], [9.39, 4.16, 3.68], [10.84, 2.55, 1.72], [4.29, 6.78, 1.83], [6.32, 5.61, 8.71], [11.01, 4.83, 1.26], [3.9, 5.3, 7.64], [4.2, 0.02, 4.68]], "O": [[6.2, 8.27, 8.15], [3.75, 8.75, 3.63], [0.37, 3.25, 10.55], [8.53, 7.24, 8.27], [9.23, 8.21, 10.38], [7.57, 2.22, 7.95], [2.14, 10.94, 0.71], [5.88, 1.09, 3.04], [0.89, 4.1, 3.73], [9.07, 2.12, 5.65], [3.09, 1.79, 11.07], [10.47, 10.26, 5.05], [4.01, 2.78, 6.36], [6.96, 6.55, 6.2], [7.26, 5.36, 3.71], [5.45, 8.13, 10.74], [0.3, 6.28, 10.56], [10.06, 7.05, 1.18], [11.06, 9.48, 3.03], [0.69, 9.36, 10.34], [0.89, 0.75, 9.74], [1.7, 10.06, 4.59], [2.75, 5.56, 3.25], [2.39, 4.71, 5.41], [0.78, 7.66, 8.67], [5.91, 2.14, 0.92], [8.23, 8.56, 1.31], [7.92, 4.12, 6.02], [4.26, 0.47, 1.48], [1.49, 9.78, 8.12], [8.27, 9.34, 3.55], [3.39, 9.17, 6.27], [9.46, 0.47, 2.97], [6.19, 5.65, 0.28], [5.5, 10.5, 9.5], [0.46, 5.42, 8.35], [3.27, 4.61, 1.14], [4.8, 1.61, 9.41], [9.63, 1.77, 9.55], [8.46, 6.02, 10.29], [8.45, 1.53, 0.88], [6.25, 2.07, 5.7], [6.25, 8.48, 2.6], [0.42, 2.78, 8.04], [10.61, 4.34, 6.15], [10.63, 0.03, 0.65], [3.72, 8.69, 8.84], [4.07, 3.72, 10.18], [5.26, 6.82, 4.4], [7.69, 3.87, 1.92], [9.35, 4.09, 8.45], [3.84, 6.01, 10.49], [3.73, 0.01, 8.04]], "Si": [[0.79, 10.85, 10.96], [7.65, 2.52, 6.37], [8.51, 2.86, 9.11], [3.75, 4.43, 6.24], [10.83, 4.19, 7.75], [4.9, 7.74, 3.14], [9.88, 1.15, 1.56], [3.28, 9.8, 4.77], [5.25, 8.89, 9.31], [3.06, 9.71, 7.74], [9.37, 3.74, 5.32], [4.97, 6.75, 0.26], [7.1, 5.15, 10.21], [7.42, 2.76, 0.78], [7.02, 6.93, 7.74], [6.27, 5.69, 4.96], [0.07, 2.08, 9.46], [10.8, 3.97, 2.73], [9.66, 10.16, 3.61]]}}, "density": {"method": "The volume that VASP's r²SCAN+rVV10 gave after the learned potential's quench.", "known_error": "It was 4% from the measured density (root mean square) in 45 oxide glasses and dense films.", "g_per_cm3": 2.04}, "thermal_conductivity": {"method": "Calculated by the harmonic theory of Allen and Feldman, in r²SCAN+rVV10 without spin, by our plane-wave PAW DFT code. That relaxed the cell's atoms again at its volume, to 0.003 eV/Å, and found its force constants by perturbation theory, at 500 eV and Γ. They were interpolated to 4×4×4 wavevectors, with the long-ranged forces of the Born charges. A mode's diffusivity sums its couplings to the others by the heat flux, and we gave that sum's delta function a Gaussian's standard deviation of 1.8 meV, which is four spacings of the lower half of the modes. The modes have Bose–Einstein statistics, and the structure is frozen at every temperature. Anharmonicity, the long free paths of sound waves, any electrons' heat and a film's interfaces are left out.", "known_error": "It usually reads low, and it failed its check on films. For about 55 bulk oxide glasses at room temperature, it gave a median 0.8 of the measured value, and 0.65 to 1.1 for eight in ten. About a quarter of those were measured as diffusivities, which we multiplied by our own heat capacities. For 19 oxide and nitride films the median was 0.8 too, but that range was 0.5 to 1.6, and it predicted the changes between one laboratory's films no better than assuming none. In–Zn and In–Ga–Zn oxides read 0.45 to 0.75, and no oxide of Hf or Zr could be checked. Other temperatures are nearly unchecked, and the cold values can be much lower still, as Si₃N₄'s was at 100 K.", "cautions": ["Some of these results are doubtful; see the notes after them."], "at_300_k_w_per_m_k": 0.648, "along_x_y_and_z_at_300_k_w_per_m_k": [0.607, 0.572, 0.765], "by_temperature_w_per_m_k": {"100 K": 0.306, "150 K": 0.428, "200 K": 0.521, "250 K": 0.592, "300 K": 0.648, "400 K": 0.728, "500 K": 0.783, "600 K": 0.82}, "notes_on_the_results": {"cautions": ["In this cell, some interpolated modes away from Γ are imaginary, and are left out."]}}, "dielectric_response": {"method": "Perturbation theory in r²SCAN+rVV10 by our DFT code, on a shifted 2×2×2 mesh, with the ions' part from the harmonic modes at Γ. One soft mode can dominate that part in a cell.", "known_error": "These weren't themselves checked against measurements. In 356 oxide cells both constants were a median 2% above those of a method in VASP, whose static constant erred by about 25% against measured oxides. That one was 1.6 to 1.8 times too high for five of nine films with much La or Zr, and only 0.4 to 0.6 of the four highest measured constants, those of Nb₂O₅, SrTa₂O₆, LaLuO₃ and a bismuth borate.", "electronic_dielectric_constant": 2.25, "static_dielectric_constant": 3.71, "mean_born_charges_e": {"B": 2.1, "N": -1.83, "O": -1.56, "Si": 3.13}}, "notes_on_the_results": {"caution": ["In this cell, as last relaxed in r²SCAN+rVV10 by our DFT code, boron has only two neighbours within 2 Å at 2 of 19 sites. The learned potential's fast quench often leaves such atoms, which a real glass needn't have. In r²SCAN+rVV10, cells with them typically have a harmonic mode at 1,800 to 2,100 cm⁻¹, which cells without them lack."]}, "run_times": ["r²SCAN+rVV10 relaxation, perturbation theory with a field and Allen–Feldman sums in our DFT code (100 atoms): 384 s on 16 vCPUs (AMD EPYC)."]}